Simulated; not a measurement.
{"formula": "Co4Ni2Pd3", "space_group": "C2/m", "property": "magnetocrystalline anisotropy and orbital moments", "method": {"name": "r²SCAN with spin–orbit coupling, in the projected form, by second variation, summed by tetrahedra, without the spins' canting", "program": "dft", "known_error": "On 20 ferromagnetic metals in our tests, given their measured structures and orders, it had the measured easy direction for 16 and the anisotropy constant within a factor of two for 10, but another order can reverse its sign. r²SCAN has no unique form for spins that can tilt. On 60 random magnets with small cells, in the DFT code but with smearing, older PAW data and coarser k-meshes, the spin–orbit part in its multicollinear form, which we trust less, differed from the projected form's by a median of 21%, and had the other sign for 6."}, "notes": ["The anisotropy field is 2K/M, the magnetic hardness is √(K/μ₀M²), and the bound on the energy product is for a coercivity as large as that field.", "The anisotropy is for 0 K, and includes the dipolar energy. We haven't tested the orbital moments against measurements.", "An element's sites are numbered as they come in the structure.", "The remaining notes are on the crystal's structure and ground state.", "r²SCAN puts the magnetic metals Cr, Fe and Co too low in energy beside many of their compounds, so one that has been made can seem unstable, most of all where that element is among its competing phases.", "r²SCAN can give a metal moments that are too large, or that the real one lacks, and can choose the wrong order."], "structure": {"cell": {"a": 10.929, "b": 3.663, "c": 5.811, "beta": 108.39}, "sites": [["Co", "4i", 0.1229, 0, 0.6812], ["Co", "4i", 0.3225, 0, 0.0013], ["Ni", "4i", 0.2257, 0, 0.3311], ["Pd", "2a", 0, 0, 0], ["Pd", "4i", 0.4387, 0, 0.6591]], "relaxed_in": "r²SCAN", "starting_structure": "a calculated one from the Alexandria database"}, "values": {"anisotropy_constant_MJ_per_m3": 0.17, "anisotropy_energy_meV_per_magnetic_atom": 0.02, "easy_axis": "[−0.47 0 1]", "hard_axis": "[0.57 0 1]", "direction_is_clear_of_the_k_point_error": true, "anisotropy_field_T": 0.41, "magnetic_hardness_parameter": 0.44, "bound_on_the_energy_product_kJ_per_m3": 213, "spin_magnetisation_T": 1.06, "orbital_moments_μB": {"spins along [−0.47 0 1]": {"Co1": 0.085, "Co2": 0.091, "Ni": 0.055, "Pd1": 0.031, "Pd2": 0.027}, "spins along b": {"Co1": 0.087, "Co2": 0.083, "Ni": 0.06, "Pd1": 0.032, "Pd2": 0.026}}}, "ground_state": {"method": "r²SCAN", "program": "dft", "energy_above_hull_meV_per_atom": 70, "magnetic_order": "ferromagnetic"}, "notes_on_the_results": {"notes": ["Spin–orbit coupling is added to the collinear state by second variation. In r²SCAN the spin moments within atomic spheres are Co1 2.09, Co2 2.09, Ni 0.81, Pd1 0.29, Pd2 0.26 μB. The magnetic atoms are taken to be those of Co1, Co2 and Ni.", "The easiest direction is [−0.47 0 1]. Spins along b cost 0.0200 meV per magnetic atom more, and along [0.57 0 1], the hardest, 0.1473. The barrier between the first two is K = 0.175 MJ/m³, to within about 0.034 from the k-points and how they are summed.", "In meV per magnetic atom, the energy along b less that along [−0.47 0 1] is made of +0.0284 from spin–orbit coupling in second variation with smearing, +0.0017 from removing the smearing and −0.0100 from the dipolar fields between the atoms (without a sample's shape). Half the change in each element's spin–orbit energy is Co +0.0782, Ni −0.0246, Pd −0.0252. That splits what two elements cause together equally between them, and would add up to the first part if second order were exact.", "Orbital moments are means over a site's atoms, projected on orthogonalised (Löwdin) atomic orbitals, in second variation, and positive where parallel to the atom's spin.", "The dipolar part is summed over the spin density of the run without spin–orbit coupling. It leaves out each atom's field on itself, taking an atom to be all the points that lie nearest to it. With touching spheres as the atoms, it would be −0.0098 meV per magnetic atom, in place of −0.0100.", "In its projected form, r²SCAN sees the spin density only along the direction that is being tested, so a tilt of the spins away from that direction has no exchange field. Symmetry lets the spins cant when they lie along some of these directions. The projected form leaves out the energy of that canting, which can exceed the whole anisotropy, and reverse its sign.", "The finest k-mesh has 3,360 points. The directions' energies are summed on it by tetrahedra, which have no smearing but converge more slowly with the k-mesh. The density, the spin and orbital moments and the elements' shares have a Gaussian smearing of 0.1 eV. The PAW data and the cutoff, of 561 eV, are the defaults of the DFT code."]}, "run_times": {"this_property": ["r²SCAN single point (9 atoms, 420 k-points, spin-polarised): 33 s on 8 vCPUs (Intel Xeon).", "NumPy and SciPy, dipolar sum over the spin density: 3 s on 8 vCPUs (Intel Xeon).", "r²SCAN single point with force-theorem magnetic anisotropy, continued from the converged state (9 atoms, 420 k-points, 3,360-point k-mesh for the non-self-consistent bands, spin-polarised): 5.8 min on 8 vCPUs (Intel Xeon).", "Together these used 51 vCPU-minutes."]}}